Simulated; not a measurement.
{"formula": "Zr2PdN", "space_group": "Cmcm", "property": "relaxed structure and formation energy", "method": {"name": "r²SCAN", "program": "dft", "known_error": "On compounds other than oxides and halides in our tests, it missed measured formation enthalpies by 0.06 eV per atom and volumes by 1.6% on average. Its competing phases and elements may have used any of our builds. Put on one zero, their energies agreed within 0.13 meV per atom in nine of ten, but about one magnetic run in fifty ended in another state."}, "notes": ["A learned potential took the relaxation's first steps, and DFT finished it. No distortion of lower symmetry was looked for, except any that an order of spins or orbitals brings, so the crystal may be unstable against one.", "The hull is built from a list of measured and predicted phases of these elements, in the same method. Most of those were relaxed by a learned potential and then loosely by DFT, which in a few left the potential's cell as it was.", "In our tests the cohesive energies of 22 transition metals missed by 0.4 eV per atom on average, and a compound carries its elements' errors in proportion.", "The states at the Fermi level are averaged over about 0.1 eV.", "A label such as Zr1 counts that element's sites, in the structure's order.", "Our list of phases has no other structure of this formula, so none was compared."], "structure": {"cell": {"a": 3.238, "b": 16.731, "c": 4.567}, "sites": [["Zr", "4c", 0, 0.1001, 0.25], ["Zr", "4c", 0, 0.2897, 0.25], ["Pd", "4c", 0, 0.4552, 0.25], ["N", "4c", 0, 0.6961, 0.25]], "relaxed_in": "r²SCAN", "before_relaxation": {"source": "a guess, made by putting other elements into a structure that a learned potential had relaxed, and scaling its cell", "space_group": "Cmcm", "cell": {"a": 3.317, "b": 16.469, "c": 4.608}, "sites": [["Zr", "4c", 0, 0.0904, 0.25], ["Zr", "4c", 0, 0.2943, 0.25], ["Pd", "4c", 0, 0.4599, 0.25], ["N", "4c", 0, 0.6966, 0.25]]}}, "values": {"formation_energy_eV_per_atom": -1.282, "energy_above_hull_meV_per_atom": 46, "cohesive_energy_eV_per_atom": 6.35, "band_gap_eV": 0.0, "states_at_fermi_level_per_eV_per_atom": 0.83, "unenhanced_sommerfeld_coefficient_mJ_per_K2_per_mol_of_atoms": 1.96, "density_g_per_cm3": 8.13, "volume_Å3_per_atom": 15.46, "magnetic_order": "none", "dimensions_of_bonding": 3, "is_polar": false, "nearest_neighbours_Å": {"Zr–N": 2.25, "Pd–Pd": 2.73}, "neighbours": {"Zr1": "2 N at 2.28 Å (90° apart), 6 Pd (2 at 2.91 and 4 at 2.95 Å) and 7 Zr (1 at 3.17, 2 at 3.24 and 4 at 3.35 Å)", "Zr2": "4 N (2 at 2.25 and 2 at 2.30 Å), 1 Pd at 2.77 Å and 11 Zr at 3.10 to 3.35 Å", "Pd": "4 Pd (2 at 2.73 and 2 at 3.24 Å) and 7 Zr (1 at 2.77, 2 at 2.91 and 4 at 2.95 Å)", "N": "6 Zr (2 at 2.25, 2 at 2.28 and 2 at 2.30 Å) [NZr₆ octahedron, angles 86 to 94°]"}, "lowest_mixture_of_other_formulas": [{"formula": "Zr3PdN", "space_group": "Cmcm", "share_of_atoms": 0.5, "formation_energy_eV_per_atom": -1.145, "structure_is_from": "Alexandria"}, {"formula": "ZrN", "space_group": "P6_3/mmc", "share_of_atoms": 0.3, "formation_energy_eV_per_atom": -1.953, "structure_is_from": "our own calculations"}, {"formula": "ZrPd3", "space_group": "P6_3/mmc", "share_of_atoms": 0.2, "formation_energy_eV_per_atom": -0.847, "structure_is_from": "the Materials Project"}], "energy_above_that_mixture_meV_per_atom": 46}, "notes_on_the_results": {"notes": ["Through its 2 N, Zr1 shares an edge with 1 Zr, and corners with 8 Zr (Zr–N–Zr 90 to 179°). Through its 4 N, Zr2 shares edges with 5 Zr, and corners with 10 Zr (Zr–N–Zr 92 to 179°). That count leaves out Pd.", "The formation energy is relative to ω-Zr (lower in r²SCAN than its usual form), fcc Pd (ferromagnetic in r²SCAN, unlike the real metal; the moments lower that metal by about 10 meV per Pd atom) and N₂ molecules.", "The ZrN in the mixture lies 16 meV per atom below a measured form, which is in space group Fm-3m (COD 1538058).", "No lower state came from starting with parallel or opposed spins."]}, "run_times": {"relaxation_and_ground_state": ["The learned potential PET-MAD, first guess at the structure, which DFT may not use (8 atoms): 11 s on 4 vCPUs (AMD EPYC).", "r²SCAN single point, 15 runs (8 atoms): from 8 s (336 k-points, light settings) to 24 s (336 k-points, spin-polarised, light settings) on 4 vCPUs (AMD EPYC), summing to 4.8 min.", "r²SCAN single point, 5 runs (16 atoms, spin-polarised, light settings): from 11 s to 20 s (both of those: 168 k-points) on 16 vCPUs (AMD EPYC), summing to 81 s.", "r²SCAN relaxation (8 atoms, 336 k-points, 6 steps): 8 s on 16 vCPUs (AMD EPYC).", "r²SCAN single point with band energies (8 atoms, 384 k-points, bands at 292 k-points): 12 s on 16 vCPUs (AMD EPYC).", "Together these used 47 vCPU-minutes."]}}